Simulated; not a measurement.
{"material": "amorphous Ga₂Zn₂O₅ on 4H-SiC", "family": "amorphous insulators on GaN and silicon carbide", "design": {"channel": "4H-SiC", "host": "Zn", "guest": "Ga", "share": 0.5, "nitrogen": 0}, "what": "one cell of amorphous Ga₂Zn₂O₅", "formula": "Ga30Zn30O75", "method": "Quenched from the melt with the learned potential PET-MAD, which also gave the vibrations, and relaxed with its cell in r²SCAN (our DFT code). The gap with vibrations is from one snapshot, so its difference from the gap at rest is noisy. A gap is at Γ. It passes over one filled level for every 20 anions, and up to as many empty ones that are spread over fewer than ten atoms. The optical permittivity is from r²SCAN in VASP.", "check_against_measurements": {"summary": "Barriers for holes were compared with 18 photoemission values from three groups, mostly of simple oxides on GaN. A change of insulator within one group's values was 0.63 eV off, against 1.03 eV for predicting no change, but among the metal oxides alone it was hardly better than predicting no change. Barriers for electrons failed the same check (1.6 eV off, no better than no change), and oxynitrides, the interface's own dipole and the other properties are unchecked.", "properties": {"barrier for holes": {"bar": "missed, with an error in a change of 0.63 eV, where 0.5 was allowed and predicting no change gives 1.03", "least_change_taken_as_resolved": "0.65 eV"}}, "failed": {"barrier for electrons": "an error in a change of 1.63 eV, against a bar of 0.50 and 1.60 for predicting no change"}}, "known_limit": "Against 12 measured cases on GaN and SiC, ten of this method's conduction edges were within about 0.8 eV, as often high as low. MgO's was about 3 eV too low, and that of an oxide of Al and Ti 1.5 eV too high. So a change in the barrier for electrons between insulators was no better than predicting none.", "caveats": ["By our own rule, a cell is partly crystallised if its cations' strongest Bragg peak is over half a perfect crystal's. Glassy ones have 0.15 to 0.4 of it, and some lie between.", "The hybrid's gaps of these glasses can miss those of real films by about 2 eV either way. Silica's is 9.9 eV against a measured 8.9 (Afanas'ev and Stesmans, 2000), and MgO's barriers on GaN are 2.3 eV for holes and 0.1 for electrons, against a measured 1.2 and 2.8 (Supardan and colleagues, 2019)."], "quench_ps": 14.7, "partly_crystallised": false, "density_g_cm3": 5.009, "optical_permittivity_zz": 3.628, "gap_ev": {"r2scan": 1.848, "hse06": 3.063, "dielectric_dependent_pbe0": 4.045, "dielectric_dependent_pbe0_with_vibrations": 3.784}, "cations": {"Ga": {"anions_around": 4.233, "median_bond_angstrom": 1.857}, "Zn": {"anions_around": 4.133, "median_bond_angstrom": 2.019}}, "largest_force_left_ev_angstrom": 0.048, "structure_from_learned_potential": {"lattice_angstrom": [[12.066, 0.0, 0.0], [0.0, 12.066, 0.0], [0.0, 0.0, 12.066]], "sites_fractional": [["O", 0.3773, 0.4786, 0.3649], ["O", 0.4711, 0.6857, 0.9832], ["Zn", 0.5647, 0.3523, 0.8217], ["O", 0.7519, 0.4404, 0.5696], ["O", 0.4563, 0.4707, 0.856], ["Zn", 0.1407, 0.7081, 0.0675], ["O", 0.5638, 0.6473, 0.5378], ["Ga", 0.091, 0.3173, 0.7378], ["Ga", 0.4145, 0.1216, 0.794], ["O", 0.2843, 0.076, 0.2517], ["O", 0.1611, 0.6464, 0.3317], ["Ga", 0.9382, 0.9518, 0.2497], ["Ga", 0.7871, 0.0513, 0.6059], ["Zn", 0.4002, 0.7225, 0.1222], ["O", 0.7223, 0.3904, 0.8239], ["O", 0.4717, 0.2602, 0.3146], ["Zn", 0.2427, 0.7829, 0.6871], ["Zn", 0.3152, 0.9195, 0.9681], ["O", 0.5849, 0.5473, 0.3113], ["Ga", 0.0556, 0.3141, 0.4738], ["O", 0.6808, 0.8453, 0.8952], ["O", 0.2971, 0.33, 0.9653], ["Zn", 0.4933, 0.527, 0.0078], ["O", 0.476, 0.2469, 0.7344], ["Ga", 0.7271, 0.5415, 0.8606], ["O", 0.229, 0.3459, 0.2225], ["O", 0.553, 0.3641, 0.5089], ["O", 0.0915, 0.2447, 0.6003], ["O", 0.8971, 0.9863, 0.1046], ["Ga", 0.597, 0.1378, 0.0456], ["O", 0.0037, 0.6311, 0.1253], ["O", 0.0112, 0.8302, 0.4843], ["O", 0.8316, 0.7363, 0.588], ["Ga", 0.1987, 0.0559, 0.8191], ["O", 0.0554, 0.0053, 0.888], ["O", 0.1484, 0.1999, 0.8218], ["Ga", 0.9011, 0.7294, 0.9035], ["Zn", 0.0663, 0.0164, 0.0574], ["Ga", 0.1557, 0.0907, 0.3322], ["Zn", 0.8251, 0.3719, 0.6908], ["O", 0.4513, 0.1588, 0.1038], ["Zn", 0.2237, 0.1593, 0.5743], ["O", 0.434, 0.4227, 0.1092], ["Zn", 0.8673, 0.745, 0.4253], ["Ga", 0.7373, 0.4964, 0.117], ["O", 0.1348, 0.4359, 0.4327], ["Zn", 0.6922, 0.6756, 0.646], ["Ga", 0.0587, 0.5386, 0.3373], ["Ga", 0.0788, 0.2973, 0.1976], ["O", 0.1797, 0.885, 0.0683], ["Zn", 0.8978, 0.1933, 0.3648], ["O", 0.3055, 0.0734, 0.6813], ["Zn", 0.2569, 0.4514, 0.0947], ["Zn", 0.6285, 0.7333, 0.9966], ["Ga", 0.879, 0.7107, 0.1622], ["O", 0.2998, 0.2622, 0.469], ["Ga", 0.3745, 0.813, 0.4011], ["O", 0.4789, 0.8872, 0.4852], ["O", 0.0087, 0.4341, 0.237], ["O", 0.389, 0.8926, 0.1158], ["Zn", 0.4752, 0.6361, 0.8203], ["O", 0.0807, 0.2232, 0.3426], ["O", 0.0882, 0.9901, 0.2364], ["O", 0.1041, 0.4042, 0.0388], ["O", 0.7025, 0.9879, 0.4966], ["O", 0.7504, 0.0263, 0.7517], ["Zn", 0.6189, 0.0806, 0.3968], ["Zn", 0.8523, 0.3168, 0.9108], ["Ga", 0.5377, 0.9205, 0.1611], ["Ga", 0.7388, 0.2677, 0.2283], ["O", 0.0786, 0.1805, 0.0912], ["O", 0.3298, 0.0768, 0.9103], ["Zn", 0.893, 0.0344, 0.8394], ["Ga", 0.6315, 0.8479, 0.5015], ["O", 0.935, 0.5955, 0.4045], ["O", 0.71, 0.1506, 0.141], ["O", 0.9161, 0.0355, 0.3784], ["O", 0.9284, 0.991, 0.6179], ["O", 0.9056, 0.3247, 0.4608], ["Zn", 0.8776, 0.1503, 0.0853], ["Ga", 0.9879, 0.484, 0.0894], ["O", 0.0545, 0.7392, 0.9352], ["O", 0.3743, 0.7187, 0.7386], ["O", 0.9114, 0.8532, 0.8065], ["O", 0.6988, 0.7724, 0.3884], ["Zn", 0.5083, 0.4167, 0.253], ["Ga", 0.248, 0.9274, 0.1991], ["Ga", 0.2649, 0.3764, 0.3678], ["Zn", 0.3087, 0.6062, 0.2905], ["O", 0.0874, 0.8039, 0.6942], ["O", 0.9059, 0.8078, 0.2738], ["O", 0.2683, 0.6181, 0.1188], ["Zn", 0.151, 0.2584, 0.9708], ["Zn", 0.5909, 0.1608, 0.6624], ["O", 0.4268, 0.7211, 0.2908], ["O", 0.6216, 0.828, 0.6528], ["Ga", 0.9408, 0.8215, 0.6493], ["O", 0.9456, 0.3365, 0.7772], ["Zn", 0.432, 0.9959, 0.5938], ["O", 0.2333, 0.8983, 0.8272], ["O", 0.2936, 0.7571, 0.5241], ["Zn", 0.3108, 0.4198, 0.8245], ["Zn", 0.5252, 0.5197, 0.4572], ["O", 0.5076, 0.1263, 0.5176], ["O", 0.6278, 0.6165, 0.7765], ["O", 0.6577, 0.5596, 0.0016], ["O", 0.7137, 0.2212, 0.376], ["Zn", 0.8605, 0.4853, 0.471], ["O", 0.5533, 0.2477, 0.9485], ["Ga", 0.6355, 0.6845, 0.2798], ["O", 0.6057, 0.7829, 0.1601], ["Zn", 0.1496, 0.7683, 0.4336], ["Ga", 0.426, 0.2894, 0.0286], ["O", 0.6087, 0.9861, 0.0421], ["O", 0.1881, 0.4286, 0.7411], ["Ga", 0.0801, 0.855, 0.8417], ["Zn", 0.44, 0.7077, 0.601], ["O", 0.8543, 0.4325, 0.0378], ["O", 0.7686, 0.6158, 0.2077], ["O", 0.8506, 0.1593, 0.9319], ["O", 0.5217, 0.02, 0.7378], ["O", 0.2493, 0.8683, 0.3366], ["O", 0.8919, 0.247, 0.2131], ["O", 0.6611, 0.3845, 0.1822], ["O", 0.8238, 0.7682, 0.0323], ["O", 0.5256, 0.0183, 0.2795], ["Ga", 0.6993, 0.3116, 0.5017], ["Ga", 0.4243, 0.1332, 0.2485], ["O", 0.1487, 0.0455, 0.4775], ["Ga", 0.4515, 0.2597, 0.4679], ["Ga", 0.0112, 0.9821, 0.4897], ["Ga", 0.6413, 0.9187, 0.772], ["O", 0.8629, 0.5994, 0.8449], ["Zn", 0.7607, 0.922, 0.0224], ["O", 0.7366, 0.2033, 0.6097]]}, "structure_after_r2scan": {"lattice_angstrom": [[11.956, -0.007, -0.141], [-0.007, 11.837, -0.231], [-0.141, -0.231, 12.313]], "sites_fractional": [["O", 0.3763, 0.4833, 0.3628], ["O", 0.4727, 0.6905, 0.9816], ["Zn", 0.5597, 0.3535, 0.823], ["O", 0.7553, 0.449, 0.5775], ["O", 0.4514, 0.4692, 0.8638], ["Zn", 0.1407, 0.7063, 0.0627], ["O", 0.5654, 0.6609, 0.5304], ["Ga", 0.0873, 0.3143, 0.7391], ["Ga", 0.431, 0.1313, 0.8114], ["O", 0.2877, 0.0786, 0.2577], ["O", 0.1573, 0.6467, 0.3247], ["Ga", 0.9412, 0.9553, 0.2489], ["Ga", 0.7885, 0.0538, 0.6101], ["Zn", 0.4047, 0.723, 0.1234], ["O", 0.7178, 0.3827, 0.8245], ["O", 0.4697, 0.2667, 0.3189], ["Zn", 0.2413, 0.776, 0.6829], ["Zn", 0.3163, 0.9233, 0.9739], ["O", 0.5917, 0.5431, 0.3129], ["Ga", 0.0587, 0.3192, 0.4782], ["O", 0.6846, 0.8504, 0.8928], ["O", 0.2924, 0.3231, 0.9606], ["Zn", 0.4903, 0.5295, 0.0114], ["O", 0.4697, 0.2535, 0.7296], ["Ga", 0.7219, 0.5383, 0.8591], ["O", 0.2238, 0.3462, 0.2213], ["O", 0.5546, 0.3728, 0.51], ["O", 0.0905, 0.2452, 0.5994], ["O", 0.9001, 0.9867, 0.1054], ["Ga", 0.5923, 0.1294, 0.0437], ["O", 0.0036, 0.6343, 0.1196], ["O", 0.0103, 0.8285, 0.4832], ["O", 0.8332, 0.7271, 0.5857], ["Ga", 0.2084, 0.0548, 0.8168], ["O", 0.0623, 0.0035, 0.8899], ["O", 0.1428, 0.1965, 0.8212], ["Ga", 0.9002, 0.7292, 0.9001], ["Zn", 0.0664, 0.0151, 0.0555], ["Ga", 0.1628, 0.0886, 0.3426], ["Zn", 0.819, 0.3652, 0.6933], ["O", 0.4544, 0.1624, 0.11], ["Zn", 0.2294, 0.1643, 0.581], ["O", 0.433, 0.4212, 0.1066], ["Zn", 0.8658, 0.7495, 0.4205], ["Ga", 0.7375, 0.4895, 0.1104], ["O", 0.1343, 0.4406, 0.4301], ["Zn", 0.6958, 0.6726, 0.6519], ["Ga", 0.0543, 0.5377, 0.3349], ["Ga", 0.072, 0.2888, 0.2096], ["O", 0.1802, 0.887, 0.0686], ["Zn", 0.8931, 0.1942, 0.3738], ["O", 0.3069, 0.0752, 0.687], ["Zn", 0.2538, 0.4495, 0.0937], ["Zn", 0.633, 0.7385, 0.9958], ["Ga", 0.8771, 0.7115, 0.157], ["O", 0.298, 0.2658, 0.469], ["Ga", 0.3757, 0.8154, 0.4036], ["O", 0.4799, 0.8948, 0.4874], ["O", 0.0101, 0.4341, 0.226], ["O", 0.3888, 0.8948, 0.1209], ["Zn", 0.4716, 0.634, 0.8231], ["O", 0.084, 0.223, 0.3492], ["O", 0.0907, 0.9947, 0.2379], ["O", 0.1083, 0.4216, 0.0156], ["O", 0.7032, 0.983, 0.5035], ["O", 0.7575, 0.0327, 0.752], ["Zn", 0.6194, 0.0743, 0.4071], ["Zn", 0.8517, 0.3102, 0.9079], ["Ga", 0.54, 0.9173, 0.1666], ["Ga", 0.7366, 0.265, 0.2306], ["O", 0.0691, 0.1863, 0.0891], ["O", 0.3357, 0.0779, 0.9126], ["Zn", 0.9004, 0.0306, 0.8404], ["Ga", 0.6278, 0.8365, 0.5065], ["O", 0.9312, 0.5961, 0.4004], ["O", 0.7126, 0.1521, 0.1304], ["O", 0.9173, 0.0353, 0.381], ["O", 0.9313, 0.9913, 0.6185], ["O", 0.9068, 0.333, 0.4642], ["Zn", 0.8817, 0.1552, 0.086], ["Ga", 0.9915, 0.4832, 0.0829], ["O", 0.0551, 0.7371, 0.9313], ["O", 0.364, 0.6923, 0.7292], ["O", 0.9118, 0.8506, 0.804], ["O", 0.7, 0.7742, 0.3874], ["Zn", 0.5081, 0.4153, 0.2498], ["Ga", 0.2481, 0.9274, 0.2014], ["Ga", 0.2642, 0.3777, 0.3656], ["Zn", 0.3067, 0.6091, 0.2856], ["O", 0.0877, 0.804, 0.6932], ["O", 0.9025, 0.8109, 0.27], ["O", 0.2711, 0.6209, 0.1175], ["Zn", 0.1379, 0.2629, 0.9684], ["Zn", 0.5888, 0.17, 0.6598], ["O", 0.4294, 0.7226, 0.2924], ["O", 0.6268, 0.8284, 0.6564], ["Ga", 0.9404, 0.8202, 0.6479], ["O", 0.9416, 0.3291, 0.7783], ["Zn", 0.4311, 0.0007, 0.6004], ["O", 0.2406, 0.8922, 0.8293], ["O", 0.2943, 0.7591, 0.5214], ["Zn", 0.3049, 0.4162, 0.8274], ["Zn", 0.5233, 0.5262, 0.4507], ["O", 0.5063, 0.1306, 0.5182], ["O", 0.622, 0.6087, 0.7707], ["O", 0.657, 0.5559, 0.9982], ["O", 0.7121, 0.2234, 0.376], ["Zn", 0.8624, 0.5009, 0.4869], ["O", 0.5341, 0.2198, 0.9333], ["Ga", 0.64, 0.6811, 0.2777], ["O", 0.6042, 0.7761, 0.1611], ["Zn", 0.1495, 0.7702, 0.4292], ["Ga", 0.419, 0.2826, 0.0266], ["O", 0.6051, 0.9758, 0.0471], ["O", 0.185, 0.4281, 0.7388], ["Ga", 0.0855, 0.8511, 0.841], ["Zn", 0.436, 0.697, 0.6003], ["O", 0.8555, 0.4249, 0.035], ["O", 0.7695, 0.6132, 0.2017], ["O", 0.8519, 0.1534, 0.9353], ["O", 0.5282, 0.0282, 0.7403], ["O", 0.2497, 0.8696, 0.336], ["O", 0.8917, 0.2429, 0.2243], ["O", 0.6593, 0.3794, 0.174], ["O", 0.8206, 0.765, 0.0279], ["O", 0.5321, 0.0217, 0.281], ["Ga", 0.7013, 0.3191, 0.5013], ["Ga", 0.4284, 0.1352, 0.2506], ["O", 0.1526, 0.0436, 0.4822], ["Ga", 0.4512, 0.2651, 0.4691], ["Ga", 0.0117, 0.9834, 0.4923], ["Ga", 0.6477, 0.9248, 0.7727], ["O", 0.8574, 0.5964, 0.8395], ["Zn", 0.7645, 0.9271, 0.0216], ["O", 0.7369, 0.2103, 0.6086]]}, "run_times": ["r²SCAN and HSE06 on the channel's crystal in our DFT code (8 atoms): 8 s on 16 vCPUs (Intel Xeon).", "melt, quench and vibrations of the glass with PET-MAD, 6 runs (135 atoms): 3,164 to 4,138 s each on 4 vCPUs (AMD EPYC).", "r²SCAN relaxation of the glass in our DFT code, 6 runs (135 atoms): 243 to 547 s each on 16 vCPUs (AMD EPYC, Intel Xeon).", "levels of the glass in our DFT code, once with HSE06 and twice with dielectric-dependent PBE0, 6 runs (135 atoms): 527 to 1,126 s each on 16 vCPUs (AMD EPYC, Intel Xeon).", "melt and quench of the insulator on the channel with PET-MAD, 10 runs (306 atoms): 838 to 2,071 s each on 16 vCPUs (AMD EPYC, Intel Xeon).", "r²SCAN relaxation of the stack in our DFT code, 10 runs (402 atoms): 218 to 411 s each on 16 vCPUs (AMD EPYC, Intel Xeon)."]}